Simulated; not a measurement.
{"formula": "SrMgNi(PO4)2", "space_group": "P-1", "property": "magnetic ground state among collinear orders", "method": {"name": "r²SCAN+U (U = 2.4 eV on Ni)", "program": "dft", "known_error": "On oxides and halides with a U in our tests, it told rightly whether a magnet has a net moment or is an antiferromagnet in 158 of 184, missed measured ordered moments by 0.3 μB on average, and gave an order to 10 of 11 that really have none. Its competing phases and elements may have used one too. Put on one zero, their energies agreed within 0.13 meV per atom in nine of ten, but about one magnetic run in fifty ended in another state."}, "notes": ["The moments are spins alone, and a site's is that within a sphere whose radius is about 0.4 of its atom's shortest bond.", "A label such as O2 counts that element's sites, in the structure's order.", "In our tests on oxides of divalent Mn or Ni, the gap in r²SCAN with a U was mostly too narrow, by up to 1.8 eV."], "caution": "Some of these results are doubtful; see the notes after them.", "values": {"magnetic_order": "antiferromagnetic", "kind_of_order_is_decided_in_this_method": true, "net_moment_μB_per_formula_unit": 0.0, "site_moments_μB": {"Ni": [1.7, -1.7], "O2": [0.05, -0.05], "O4": [0.03, -0.03]}, "list_of_orders": [{"order": "the ground state's order (spins opposed in none of the Ni–Ni pairs at 3.03 Å, all at 4.49 Å, all at 4.63 Å and all at 7.69 Å)", "energy_meV_per_magnetic_atom": -1.4}, {"order": "spins opposed in none of the Ni–Ni pairs at 3.03 Å, all at 4.49 Å, all at 4.63 Å and none at 7.69 Å", "energy_meV_per_magnetic_atom": -1.4}, {"order": "spins opposed in none of the Ni–Ni pairs at 3.03 Å, none at 4.49 Å, all at 4.63 Å and none at 7.69 Å", "energy_meV_per_magnetic_atom": -1.3}, {"order": "spins opposed in none of the Ni–Ni pairs at 3.03 Å, none at 4.49 Å, all at 4.63 Å and all at 7.69 Å", "energy_meV_per_magnetic_atom": -1.3}, {"order": "parallel spins", "energy_meV_per_magnetic_atom": 0}, {"order": "spins opposed in all of the Ni–Ni pairs at 3.03 Å, all at 4.49 Å, none at 4.63 Å and all at 7.69 Å", "energy_meV_per_magnetic_atom": 0.2}]}, "structure": {"cell": {"a": 5.466, "b": 6.763, "c": 9.187, "alpha": 110.67, "beta": 101.03, "gamma": 98.06}, "sites": [["Sr", "2i", 0.2424, 0.1989, 0.4434], ["Mg", "2i", 0.4924, 0.401, 0.1565], ["Ni", "2i", 0.1414, 0.8549, 0.0596], ["P", "2i", 0.1073, 0.5723, 0.2588], ["P", "2i", 0.3449, 0.0277, 0.804], ["O", "2i", 0.1171, 0.4067, 0.0935], ["O", "2i", 0.1195, 0.9539, 0.8676], ["O", "2i", 0.1488, 0.4801, 0.7019], ["O", "2i", 0.1554, 0.8019, 0.2618], ["O", "2i", 0.2477, 0.0026, 0.6315], ["O", "2i", 0.337, 0.547, 0.3737], ["O", "2i", 0.4553, 0.1158, 0.1887], ["O", "2i", 0.5041, 0.7384, 0.0778]], "relaxed_in": "r²SCAN+U (U = 2.4 eV on Ni)", "starting_structure": "a calculated one from the Materials Project"}, "ground_state": {"method": "r²SCAN+U", "program": "dft", "energy_above_hull_meV_per_atom": 0}, "notes_on_the_results": {"notes": ["By their coarse meshes of k-points, the list's energies can be several meV off.", "Spins are parallel out to 3.03 Å, and opposed in all of the Ni–Ni pairs at 4.49 Å and in all at 4.63 Å. The spins form alternating (110) layers, 3.6 Å apart.", "This is the lowest state found from 17 collinear starts. The list's distances and energies, per Ni, are from rougher runs with fewer k-points, on the structure relaxed from parallel spins. With the full k-points, and relaxed only where that promised a gain, this state lies 1.4 meV per Ni below parallel spins. Relaxing this order promised next to no gain, so its structure is the one to which the parallel start relaxed. The list leaves out further states, from −0.1 up."]}}